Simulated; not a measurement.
{"formula": "AgIn3Sb2Te2", "space_group": "P-4m2", "property": "surface energy and work function", "of": {"face": "(1 0 0)", "terminations": ["In2SbTe, with AgInSbTe at 2.29 Å beneath it as cut", "AgInSbTe, with In2SbTe at 2.29 Å beneath it as cut"]}, "method": {"name": "r²SCAN+rVV10 on a slab", "program": "dft", "known_error": "In our r²SCAN tests, work functions were 0.2 eV too low on average and up to 0.7 (37 faces of 16 crystals), and five elements' mean surface energies within 21% of measurement; compounds' are untested."}, "notes": ["The surface stress is rough: in our test on one face of a metal, it went from 0.8 to 1.9 N/m with the mesh and the thickness.", "The cut breaks 3.4 In–Sb (2.81 to 2.82 Å), 1.7 Ag–Te (2.77 Å) and 1.7 In–Te (2.83 Å) bonds per nm², for the two new faces together.", "The slab's two sides differ, so its energy and stress are their means, and any pair of numbers is in the order of the terminations.", "The slab is bare and stoichiometric. A learned potential (PET-OMat) chose its cut and starting positions, from which r²SCAN+rVV10 relaxed it, with its middle held. A reconstruction may have been missed, and no other thickness was tried.", "The values leave out spin–orbit coupling.", "The remaining notes are on the crystal's structure and ground state.", "r²SCAN+rVV10 puts Cu's and Ag's filled d levels too high, so such a compound's gap is typically 0.6 to 1.1 eV too narrow, and can close."], "values": {"mean_surface_energy_J_per_m2": 0.51, "work_function_eV": [3.94, 4.84], "mean_tensile_surface_stress_averaged_over_directions_N_per_m": 0.3, "outer_atoms_move_out_from_slab_middle_A": [{"In": -0.6, "Sb": 0.29, "Te": 0.37}, {"Ag": -0.72, "In": -0.52, "Sb": 0.34, "Te": 0.09}]}, "structure": {"cell": {"a": 4.579, "c": 13.006}, "sites": [["Ag", "1a", 0, 0, 0], ["In", "1d", 0, 0, 0.5], ["In", "2f", 0.5, 0.5, 0.2484], ["Sb", "2g", 0, 0.5, 0.3739], ["Te", "2g", 0, 0.5, 0.88]], "relaxed_in": "r²SCAN+rVV10", "starting_structure": "a calculated one, made by putting other elements into a structure from the Materials Project or the Crystallography Open Database and relaxing it with the learned potential PET-OMat", "slab": {"atoms": 24, "thickness_A": 13.7, "surface_cell": {"a": 4.58, "b": 13.01, "gamma": 90.0}}}, "ground_state": {"method": "r²SCAN+rVV10", "program": "dft", "energy_above_hull_meV_per_atom": 12, "magnetic_order": "none"}, "run_times": {"this_property": ["The learned potential PET-OMat, first guess at the structure, which DFT may not use (8 atoms): 12 s on 4 vCPUs (AMD EPYC).", "The learned potential PET-OMat, screening and relaxations of candidate slabs, 3 runs (at most 112 atoms): from 30 s (1 face) to 3.8 min (14 faces) on 16 vCPUs (AMD EPYC), summing to 5.7 min.", "r²SCAN+rVV10 relaxation in a fixed cell (16 atoms, 36 k-points, cell with vacuum, 4 steps): 63 s on 4 vCPUs (Intel Xeon 6975P-C).", "r²SCAN+rVV10 relaxation in a fixed cell, 3 runs (24 atoms, 24 k-points, cell with vacuum): from 75 s (5 steps) to 2.5 min (10 steps) on 16 vCPUs (AMD EPYC), summing to 5.8 min.", "r²SCAN+rVV10 single point, 2 runs (16 atoms): 37 s (81 k-points, cell with vacuum) and 53 s (405 k-points) on 4 vCPUs (Intel Xeon 6975P-C).", "r²SCAN+rVV10 single point, 5 runs: from 29 s (8 atoms, 900 k-points) to 97 s (24 atoms, 48 k-points, cell with vacuum) on 16 vCPUs (AMD EPYC), summing to 5.2 min.", "r²SCAN+rVV10 single point with band energies (16 atoms, 81 k-points, bands at 10 k-points, cell with vacuum): 45 s on 4 vCPUs (Intel Xeon 6975P-C).", "Together these used 4.7 vCPU-hours.", "These runs were for 4 cuts of its faces together."]}}